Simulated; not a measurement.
{"formula": "LuRh2", "space_group": "Fd-3m", "property": "relaxed structure and ground state", "method": {"name": "vdW-DF3-opt2", "program": "VASP 6.6.1", "in_general": "The crystal is relaxed with density functional theory in VASP, a plane-wave PAW code, using vdW-DF3-opt2, a nonlocal van der Waals functional, with spin. DFT starts from a learned potential's guess (PET-MAD or PET-OMat) where that lies near the starting structure, and from the starting structure too where the guess goes far. A few collinear magnetic orders are tried wherever a moment survives, and the relaxation keeps the starting symmetry unless such an order lowers it. All this is at 0 K, for perfectly ordered crystals, without zero-point energy, spin–orbit coupling or a Hubbard U. VASP gives the energies, forces and stresses, and our own optimiser moves the atoms and the cell, with the stress corrected for the finite cutoff."}, "values": {"volume_Å3_per_atom": 16.97, "density_g_per_cm3": 12.42, "formation_energy_eV_per_atom": -0.734, "band_gap_eV": 0.0, "magnetic_order": "none"}, "structure": {"origin_choice": 2, "cell": {"a": 7.413}, "sites": [["Lu", "8a", 0.125, 0.125, 0.125], ["Rh", "16d", 0.5, 0.5, 0.5]], "relaxed_in": "vdW-DF3-opt2", "starting_structure": "a measured one from the Crystallography Open Database", "before_relaxation": {"space_group": "Fd-3m", "origin_choice": 2, "cell": {"a": 7.416}, "sites": [["Lu", "8a", 0.125, 0.125, 0.125], ["Rh", "16d", 0.5, 0.5, 0.5]]}}, "measured": ["Measured at an unlisted temperature: a = 7.416 Å (Transactions of the Metallurgical Society of AIME 236, 1509, 1966; COD 1537888). The relaxed volume is 0.1% smaller."], "notes_on_the_results": {"notes": ["Relaxed LuRh₂: space group Fd-3m, 6 atoms in the primitive cell, 16.97 Å³ per atom, 12.42 g/cm³", "Neighbours: Lu has 12 Rh at 3.07 Å and 4 Lu at 3.21 Å. Rh has 6 Rh at 2.62 Å and 6 Lu at 3.07 Å [icosahedron].", "Formation energy: −0.734 eV per atom, from hcp Lu (space group P6_3/mmc) and fcc Rh (space group Fm-3m).", "Magnetism: no moments. No lower state came from starting with parallel spins.", "Band gap (vdW-DF3-opt2): none, so it is a metal. The density of states at the Fermi level, averaged over about 0.1 eV, is 0.54 per eV per atom."]}, "run_times": {"this_calculation": ["VASP, vdW-DF3-opt2 single point, 4 runs (6 atoms): from 31 s (4×4×4 k-mesh, spin-polarised, light settings) to 66 s (432 k-points) on 16 vCPUs, summing to 3.6 min.", "The learned potential PET-OMat, finite-difference Hessian to precondition DFT's relaxation (6 atoms): 8 s on 4 vCPUs (Intel Xeon).", "VASP, vdW-DF3-opt2 relaxation (6 atoms, 6×6×6 k-mesh, 18 steps): 10 min on 16 vCPUs (AMD EPYC).", "VASP, vdW-DF3-opt2 single point with band energies (6 atoms, 432 k-points, bands at 45 k-points): 1.8 min on 16 vCPUs (AMD EPYC).", "Together these used 4.2 vCPU-hours."]}}